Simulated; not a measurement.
{"series": "Adatoms on bare rutile TiO₂(110)", "what_changes": "the adatom", "about": "These values are gathered from the members' own records, and the series may have further members that aren't given here. A pair of members is compared in the methods that have both. The methods disagree on it if two put it in opposite orders, each by more than any stated margin, and it's otherwise too close to tell if one is within that margin. Signs are counted likewise. A percentage is null where the mean size is within the margin. Agreement between methods doesn't show that they're right.", "quantities": [{"quantity": "barrier for hopping, in the easiest direction, in eV", "methods_and_checks": ["Plane-wave PAW in the DFT code. Sites and paths were searched on a learned potential that was corrected to each member's first method, and were converged in every semilocal one, while any hybrid's values are single points. A barrier for hopping is the highest saddle on the lowest route that was found from the adatom's lowest site to a copy of it, less that site's energy. On flat faces, mostly of metals, r²SCAN+rVV10's barriers have a median error of 26% against 87 measurements, which misses our mark of 20%. Only 9 of them weren't on metals."], "members": [{"member": "H", "note": "Its own record lists a doubt.", "r²SCAN+rVV10": 1.18, "rev-vdW-DF2": 1.103, "PBEsol": 0.944, "HSE06": 1.261}, {"member": "F", "note": "Its own record lists a doubt.", "r²SCAN+rVV10": 1.287, "rev-vdW-DF2": 1.258, "PBEsol": 1.275, "HSE06": 1.482}, {"member": "Al", "note": "Its own record lists a doubt, and the adatom is only metastable on the surface. A rearranged structure has an adsorption energy of -5.32 eV in r²SCAN+rVV10.", "r²SCAN+rVV10": 0.728, "rev-vdW-DF2": 0.44, "PBEsol": 0.697, "HSE06": 0.233}, {"member": "Cl", "note": "Its own record lists a doubt.", "r²SCAN+rVV10": 0.185, "rev-vdW-DF2": 0.408, "PBEsol": 0.369}, {"member": "Co", "note": "Its own record lists a doubt, and the adatom is only metastable on the surface. A rearranged structure has an adsorption energy of -3.37 eV in r²SCAN+rVV10.", "r²SCAN+rVV10": 0.597, "rev-vdW-DF2": 0.586, "PBEsol": 0.611, "HSE06": 0.589}, {"member": "Cu", "note": "Its own record lists a doubt.", "r²SCAN+rVV10": 0.481, "rev-vdW-DF2": 0.54, "PBEsol": 0.497, "HSE06": 0.497}, {"member": "Ru", "note": "Its own record lists a doubt, and the adatom is only metastable on the surface. A rearranged structure has an adsorption energy of -2.89 eV in r²SCAN+rVV10.", "r²SCAN+rVV10": 0.263, "rev-vdW-DF2": 0.287, "PBEsol": 0.353, "HSE06": 0.169}, {"member": "Rh", "note": "Its own record lists a doubt.", "r²SCAN+rVV10": 0.279, "rev-vdW-DF2": 0.292, "PBEsol": 0.342, "HSE06": 0.208}, {"member": "Ag", "note": "Its own record lists a doubt.", "r²SCAN+rVV10": 0.024, "PBEsol": 0.209}, {"member": "Pt", "r²SCAN+rVV10": 0.39, "rev-vdW-DF2": 0.447, "PBEsol": 0.36, "HSE06": 0.399}, {"member": "Au", "r²SCAN+rVV10": 0.22, "rev-vdW-DF2": 0.19, "PBEsol": 0.213, "HSE06": 0.212}], "agreement": {"margin": 0.02, "all methods": {"on_each_member's_sign": {"agree": 11, "disagree": 0}, "on_each_pair's_order": {"agree": 42, "disagree": 7, "too_close_to_tell": 6}}, "PBEsol against r²SCAN+rVV10": {"on_each_member's_sign": {"agree": 11, "disagree": 0}, "on_each_pair's_order": {"agree": 47, "disagree": 2, "too_close_to_tell": 6}, "mean_difference": 0.0215, "mean_absolute_difference_as_percent_of_the_mean_size": 15.4, "mean_absolute_difference_in_changes_between_members_as_percent_of_their_mean_size": 27.6}, "rev-vdW-DF2 against r²SCAN+rVV10": {"on_each_member's_sign": {"agree": 10, "disagree": 0}, "on_each_pair's_order": {"agree": 38, "disagree": 5, "too_close_to_tell": 2}, "mean_difference": -0.0059, "mean_absolute_difference_as_percent_of_the_mean_size": 14.5, "mean_absolute_difference_in_changes_between_members_as_percent_of_their_mean_size": 30.8}, "HSE06 against r²SCAN+rVV10": {"on_each_member's_sign": {"agree": 9, "disagree": 0}, "on_each_pair's_order": {"agree": 30, "disagree": 4, "too_close_to_tell": 2}, "mean_difference": -0.0417, "mean_absolute_difference_as_percent_of_the_mean_size": 18.0, "mean_absolute_difference_in_changes_between_members_as_percent_of_their_mean_size": 42.8}}}, {"quantity": "barrier for hopping, in any other direction, in eV", "methods_and_checks": ["Plane-wave PAW in the DFT code. Sites and paths were searched on a learned potential that was corrected to each member's first method, and were converged in every semilocal one, while any hybrid's values are single points. A barrier for hopping is the highest saddle on the lowest route that was found from the adatom's lowest site to a copy of it, less that site's energy. On flat faces, mostly of metals, r²SCAN+rVV10's barriers have a median error of 26% against 87 measurements, which misses our mark of 20%. Only 9 of them weren't on metals."], "members": [{"member": "H", "note": "Its own record lists a doubt.", "r²SCAN+rVV10": 2.336, "rev-vdW-DF2": 2.18, "PBEsol": 2.022, "HSE06": 2.252}, {"member": "F", "note": "Its own record lists a doubt.", "r²SCAN+rVV10": 3.072, "rev-vdW-DF2": 3.056, "PBEsol": 2.858, "HSE06": 2.629}, {"member": "Al", "note": "Its own record lists a doubt, and the adatom is only metastable on the surface. A rearranged structure has an adsorption energy of -5.32 eV in r²SCAN+rVV10.", "r²SCAN+rVV10": 2.158, "rev-vdW-DF2": 1.802, "PBEsol": 1.979, "HSE06": 1.477}, {"member": "Cl", "note": "Its own record lists a doubt.", "r²SCAN+rVV10": 0.905, "rev-vdW-DF2": 0.923, "PBEsol": 0.738}, {"member": "Co", "note": "Its own record lists a doubt, and the adatom is only metastable on the surface. A rearranged structure has an adsorption energy of -3.37 eV in r²SCAN+rVV10.", "r²SCAN+rVV10": 1.32, "rev-vdW-DF2": 0.961, "PBEsol": 1.063, "HSE06": 1.089}, {"member": "Cu", "note": "Its own record lists a doubt.", "r²SCAN+rVV10": 1.32, "rev-vdW-DF2": 1.201, "PBEsol": 1.35, "HSE06": 1.14}, {"member": "Rh", "note": "Its own record lists a doubt.", "rev-vdW-DF2": 0.578, "PBEsol": 0.59}, {"member": "Ag", "note": "Its own record lists a doubt.", "rev-vdW-DF2": 0.345, "PBEsol": 0.518}, {"member": "Pt", "r²SCAN+rVV10": 0.844, "rev-vdW-DF2": 0.73, "PBEsol": 0.696, "HSE06": 0.663}]}, {"quantity": "adsorption energy, in eV", "methods_and_checks": ["Plane-wave PAW in the DFT code. Sites and paths were searched on a learned potential that was corrected to each member's first method, and were converged in every semilocal one, while any hybrid's values are single points. An adsorption energy is from the clean slab and the free atom, and is negative where the atom binds. Against 26 measured adsorption energies of metal atoms, nearly all on metals, r²SCAN+rVV10's median error is 26% (0.53 eV; always guessing the measured median gives 15%), and it binds too strongly in 21. That misses our mark of 10%."], "members": [{"member": "H", "note": "Its own record lists a doubt.", "r²SCAN+rVV10": -2.681, "rev-vdW-DF2": -2.761, "PBEsol": -2.796, "HSE06+D3(BJ)": -2.402}, {"member": "C", "note": "Its own record lists a doubt, and the adatom is only metastable on the surface. A rearranged structure has an adsorption energy of -4.92 eV in r²SCAN+rVV10.", "r²SCAN+rVV10": -4.755, "rev-vdW-DF2": -5.226, "PBEsol": -5.493, "HSE06+D3(BJ)": -4.391}, {"member": "N", "note": "Its own record lists a doubt.", "r²SCAN+rVV10": -1.509, "rev-vdW-DF2": -1.951, "PBEsol": -2.424, "HSE06+D3(BJ)": -1.541}, {"member": "O", "note": "Its own record lists a doubt.", "r²SCAN+rVV10": -1.993, "rev-vdW-DF2": -2.283, "PBEsol": -2.651, "HSE06+D3(BJ)": -1.735}, {"member": "F", "note": "Its own record lists a doubt.", "r²SCAN+rVV10": -2.516, "rev-vdW-DF2": -2.918, "PBEsol": -2.962, "HSE06+D3(BJ)": -1.564}, {"member": "Al", "note": "Its own record lists a doubt, and the adatom is only metastable on the surface. A rearranged structure has an adsorption energy of -5.32 eV in r²SCAN+rVV10.", "r²SCAN+rVV10": -4.056, "rev-vdW-DF2": -3.774, "PBEsol": -4.013, "HSE06+D3(BJ)": -3.383}, {"member": "Si", "note": "Its own record lists a doubt, and the adatom is only metastable on the surface. A rearranged structure has an adsorption energy of -5.52 eV in r²SCAN+rVV10.", "r²SCAN+rVV10": -4.637, "rev-vdW-DF2": -4.728, "PBEsol": -5.02, "HSE06+D3(BJ)": -4.175}, {"member": "Cl", "note": "Its own record lists a doubt.", "r²SCAN+rVV10": -0.89, "rev-vdW-DF2": -1.112, "PBEsol": -1.088}, {"member": "Ti", "note": "Its own record lists a doubt, and the adatom is only metastable on the surface. A rearranged structure has an adsorption energy of -6.12 eV in r²SCAN+rVV10.", "r²SCAN+rVV10": -5.241, "rev-vdW-DF2": -5.773, "PBEsol": -6.165, "HSE06+D3(BJ)": -4.7}, {"member": "Co", "note": "Its own record lists a doubt, and the adatom is only metastable on the surface. A rearranged structure has an adsorption energy of -3.37 eV in r²SCAN+rVV10.", "r²SCAN+rVV10": -2.85, "rev-vdW-DF2": -2.814, "PBEsol": -3.326, "HSE06+D3(BJ)": -1.957}, {"member": "Ni", "note": "Its own record lists a doubt, and the adatom is only metastable on the surface.", "r²SCAN+rVV10": -2.643, "rev-vdW-DF2": -2.746, "PBEsol": -3.342, "HSE06+D3(BJ)": -2.056}, {"member": "Cu", "note": "Its own record lists a doubt.", "r²SCAN+rVV10": -2.102, "rev-vdW-DF2": -1.829, "PBEsol": -2.141, "HSE06+D3(BJ)": -1.451}, {"member": "Mo", "note": "Its own record lists a doubt, and the adatom is only metastable on the surface. A rearranged structure has an adsorption energy of -3.34 eV in r²SCAN+rVV10.", "r²SCAN+rVV10": -2.392, "rev-vdW-DF2": -3.224, "HSE06+D3(BJ)": -2.122}, {"member": "Ru", "note": "Its own record lists a doubt, and the adatom is only metastable on the surface. A rearranged structure has an adsorption energy of -2.89 eV in r²SCAN+rVV10.", "r²SCAN+rVV10": -2.569, "rev-vdW-DF2": -3.085, "PBEsol": -3.524, "HSE06+D3(BJ)": -2.291}, {"member": "Rh", "note": "Its own record lists a doubt.", "r²SCAN+rVV10": -2.647, "rev-vdW-DF2": -2.841, "PBEsol": -3.195, "HSE06+D3(BJ)": -2.337}, {"member": "Ag", "note": "Its own record lists a doubt.", "r²SCAN+rVV10": -1.074, "rev-vdW-DF2": -0.828, "PBEsol": -0.937, "HSE06+D3(BJ)": -0.706}, {"member": "Ta", "note": "Its own record lists a doubt, and the adatom is only metastable on the surface. A rearranged structure has an adsorption energy of -8.64 eV in r²SCAN+rVV10.", "r²SCAN+rVV10": -6.602, "HSE06+D3(BJ)": -6.195}, {"member": "W", "note": "Its own record lists a doubt, and the adatom is only metastable on the surface. A rearranged structure has an adsorption energy of -5.93 eV in r²SCAN+rVV10.", "r²SCAN+rVV10": -4.277, "HSE06+D3(BJ)": -3.714}, {"member": "Ir", "note": "Its own record lists a doubt, and the adatom is only metastable on the surface. A rearranged structure has an adsorption energy of -3.02 eV in r²SCAN+rVV10.", "r²SCAN+rVV10": -2.76, "rev-vdW-DF2": -3.13, "PBEsol": -3.628, "HSE06+D3(BJ)": -2.398}, {"member": "Pt", "r²SCAN+rVV10": -2.568, "rev-vdW-DF2": -2.523, "PBEsol": -2.705, "HSE06+D3(BJ)": -2.272}, {"member": "Au", "r²SCAN+rVV10": -1.037, "rev-vdW-DF2": -0.759, "PBEsol": -0.82, "HSE06+D3(BJ)": -0.801}], "agreement": {"margin": 0.02, "all methods": {"on_each_member's_sign": {"agree": 21, "disagree": 0}, "on_each_pair's_order": {"agree": 174, "disagree": 32, "too_close_to_tell": 2}}, "HSE06+D3(BJ) against r²SCAN+rVV10": {"on_each_member's_sign": {"agree": 20, "disagree": 0}, "on_each_pair's_order": {"agree": 172, "disagree": 15, "too_close_to_tell": 3}, "mean_difference": 0.436, "mean_absolute_difference_as_percent_of_the_mean_size": 14.4, "mean_absolute_difference_in_changes_between_members_as_percent_of_their_mean_size": 16.4}, "rev-vdW-DF2 against r²SCAN+rVV10": {"on_each_member's_sign": {"agree": 19, "disagree": 0}, "on_each_pair's_order": {"agree": 144, "disagree": 24, "too_close_to_tell": 3}, "mean_difference": -0.178, "mean_absolute_difference_as_percent_of_the_mean_size": 11.2, "mean_absolute_difference_in_changes_between_members_as_percent_of_their_mean_size": 27.2}, "PBEsol against r²SCAN+rVV10": {"on_each_member's_sign": {"agree": 18, "disagree": 0}, "on_each_pair's_order": {"agree": 137, "disagree": 13, "too_close_to_tell": 3}, "mean_difference": -0.428, "mean_absolute_difference_as_percent_of_the_mean_size": 17.5, "mean_absolute_difference_in_changes_between_members_as_percent_of_their_mean_size": 32.1}}}]}